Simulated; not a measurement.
{"material": "amorphous La₀.₅Ta₀.₅O₁.₂₂N₀.₅₂ on 4H-SiC", "family": "amorphous insulators on GaN and silicon carbide", "design": {"channel": "4H-SiC", "host": "Ta", "guest": "La", "share": 0.5, "nitrogen": 0.3}, "what": "one periodic stack of amorphous La₀.₅Ta₀.₅O₁.₂₂N₀.₅₂ and 4H-SiC(0001), with two interfaces", "formula": "La16Ta16C120H24N20O46Si120", "method": "Quenched from the melt with the learned potential PET-MAD, and partly relaxed in r²SCAN with the channel's inner planes held. The barriers use this stack's line-up, HSE06 edges for the channel, and dielectric-dependent PBE0 edges for the vibrating glass. The channel is two mirrored halves, whose backs are capped with hydrogen and face each other across a gap.", "check_against_measurements": {"summary": "Barriers for holes were compared with 18 photoemission values from three groups, mostly of simple oxides on GaN. A change of insulator within one group's values was 0.63 eV off, against 1.03 eV for predicting no change, but among the metal oxides alone it was hardly better than predicting no change. Barriers for electrons failed the same check (1.6 eV off, no better than no change), and oxynitrides, the interface's own dipole and the other properties are unchecked.", "properties": {"barrier for holes": {"bar": "missed, with an error in a change of 0.63 eV, where 0.5 was allowed and predicting no change gives 1.03", "least_change_taken_as_resolved": "0.65 eV"}}, "failed": {"barrier for electrons": "an error in a change of 1.63 eV, against a bar of 0.50 and 1.60 for predicting no change"}}, "known_limit": "Against 12 measured cases on GaN and SiC, ten of this method's conduction edges were within about 0.8 eV, as often high as low. MgO's was about 3 eV too low, and that of an oxide of Al and Ti 1.5 eV too high. So a change in the barrier for electrons between insulators was no better than predicting none.", "caveats": ["By our own rule, a cell is partly crystallised if its cations' strongest Bragg peak is over half a perfect crystal's. Glassy ones have 0.15 to 0.4 of it, and some lie between.", "The hybrid's gaps of these glasses can miss those of real films by about 2 eV either way. Silica's is 9.9 eV against a measured 8.9 (Afanas'ev and Stesmans, 2000), and MgO's barriers on GaN are 2.3 eV for holes and 0.1 for electrons, against a measured 1.2 and 2.8 (Supardan and colleagues, 2019)."], "quench_ps": 13.8, "partly_crystallised": false, "strongest_bragg_peak_of_the_cations": 0.31, "barriers_ev": {"electrons": -0.12, "holes": 1.236}, "r2scan_gap_at_one_k_point_ev": 0.981, "largest_force_left_ev_angstrom": 0.396, "structure_from_learned_potential": {"lattice_angstrom": [[9.228, 5.328, 0.0], [-9.228, 5.328, 0.0], [0.0, 0.0, 45.493]], "sites_fractional": [["Si", 0.0008, 0.4991, 0.6016], ["Si", 0.1602, 0.8333, 0.6005], ["Si", 0.9924, 0.9932, 0.6021], ["Si", 0.1704, 0.3381, 0.6042], ["Si", 0.3299, 0.6679, 0.6011], ["Si", 0.3265, 0.1607, 0.6047], ["Si", 0.4979, 0.4985, 0.6024], ["Si", 0.6635, 0.8357, 0.604], ["Si", 0.4895, 0.9931, 0.6024], ["Si", 0.6665, 0.3254, 0.6035], ["Si", 0.8315, 0.6641, 0.6036], ["Si", 0.8408, 0.167, 0.6023], ["C", 0.1632, 0.6669, 0.5876], ["C", 0.329, 0.9995, 0.5881], ["C", 0.1629, 0.1653, 0.5903], ["C", 0.3333, 0.5007, 0.5884], ["C", 0.4979, 0.8329, 0.5885], ["C", 0.4976, 0.3285, 0.5904], ["C", 0.6656, 0.6669, 0.5898], ["C", 0.8305, 0.9975, 0.5882], ["C", 0.665, 0.1595, 0.5897], ["C", 0.8309, 0.4966, 0.5895], ["C", 0.9935, 0.8295, 0.5876], ["C", 0.0036, 0.3354, 0.5887], ["Si", 0.1659, 0.6665, 0.5465], ["Si", 0.3329, 0.0005, 0.5469], ["Si", 0.1662, 0.1667, 0.5479], ["Si", 0.3331, 0.4998, 0.5471], ["Si", 0.5003, 0.8336, 0.5471], ["Si", 0.4993, 0.332, 0.5479], ["Si", 0.6668, 0.6672, 0.5477], ["Si", 0.8325, 0.9992, 0.547], ["Si", 0.6662, 0.1651, 0.5476], ["Si", 0.8327, 0.4996, 0.5474], ["Si", 0.9983, 0.8324, 0.5466], ["Si", 0.001, 0.3338, 0.5471], ["C", 0.1667, 0.5, 0.5333], ["C", 0.3333, 0.8333, 0.5333], ["C", 0.1667, 1.0, 0.5333], ["C", 0.3333, 0.3333, 0.5333], ["C", 0.5, 0.6667, 0.5333], ["C", 0.5, 0.1667, 0.5333], ["C", 0.6667, 0.5, 0.5333], ["C", 0.8333, 0.8333, 0.5333], ["C", 0.6667, 1.0, 0.5333], ["C", 0.8333, 0.3333, 0.5333], ["C", 0.0, 0.6667, 0.5333], ["C", 0.0, 0.1667, 0.5333], ["Si", 0.1667, 0.5, 0.4917], ["Si", 0.3333, 0.8333, 0.4917], ["Si", 0.1667, 1.0, 0.4917], ["Si", 0.3333, 0.3333, 0.4917], ["Si", 0.5, 0.6667, 0.4917], ["Si", 0.5, 0.1667, 0.4917], ["Si", 0.6667, 0.5, 0.4917], ["Si", 0.8333, 0.8333, 0.4917], ["Si", 0.6667, 1.0, 0.4917], ["Si", 0.8333, 0.3333, 0.4917], ["Si", 0.0, 0.6667, 0.4917], ["Si", 0.0, 0.1667, 0.4917], ["C", 0.1667, 0.6667, 0.4778], ["C", 0.3333, 0.0, 0.4778], ["C", 0.1667, 0.1667, 0.4778], ["C", 0.3333, 0.5, 0.4778], ["C", 0.5, 0.8333, 0.4778], ["C", 0.5, 0.3333, 0.4778], ["C", 0.6667, 0.6667, 0.4778], ["C", 0.8333, 0.0, 0.4778], ["C", 0.6667, 0.1667, 0.4778], ["C", 0.8333, 0.5, 0.4778], ["C", 0.0, 0.8333, 0.4778], ["C", 0.0, 0.3333, 0.4778], ["Si", 0.1667, 0.6667, 0.4363], ["Si", 0.3333, 0.0, 0.4363], ["Si", 0.1667, 0.1667, 0.4363], ["Si", 0.3333, 0.5, 0.4363], ["Si", 0.5, 0.8333, 0.4363], ["Si", 0.5, 0.3333, 0.4363], ["Si", 0.6667, 0.6667, 0.4363], ["Si", 0.8333, 0.0, 0.4363], ["Si", 0.6667, 0.1667, 0.4363], ["Si", 0.8333, 0.5, 0.4363], ["Si", 0.0, 0.8333, 0.4363], ["Si", 0.0, 0.3333, 0.4363], ["C", 1.0, 0.5, 0.4226], ["C", 0.1667, 0.8333, 0.4226], ["C", 0.0, 0.0, 0.4226], ["C", 0.1667, 0.3333, 0.4226], ["C", 0.3333, 0.6667, 0.4226], ["C", 0.3333, 0.1667, 0.4226], ["C", 0.5, 0.5, 0.4226], ["C", 0.6667, 0.8333, 0.4226], ["C", 0.5, 1.0, 0.4226], ["C", 0.6667, 0.3333, 0.4226], ["C", 0.8333, 0.6667, 0.4226], ["C", 0.8333, 0.1667, 0.4226], ["Si", 1.0, 0.5, 0.381], ["Si", 0.1667, 0.8333, 0.381], ["Si", 0.0, 0.0, 0.381], ["Si", 0.1667, 0.3333, 0.381], ["Si", 0.3333, 0.6667, 0.381], ["Si", 0.3333, 0.1667, 0.381], ["Si", 0.5, 0.5, 0.381], ["Si", 0.6667, 0.8333, 0.381], ["Si", 0.5, 1.0, 0.381], ["Si", 0.6667, 0.3333, 0.381], ["Si", 0.8333, 0.6667, 0.381], ["Si", 0.8333, 0.1667, 0.381], ["C", 0.1667, 0.6667, 0.3671], ["C", 0.3333, 0.0, 0.3671], ["C", 0.1667, 0.1667, 0.3671], ["C", 0.3333, 0.5, 0.3671], ["C", 0.5, 0.8333, 0.3671], ["C", 0.5, 0.3333, 0.3671], ["C", 0.6667, 0.6667, 0.3671], ["C", 0.8333, 0.0, 0.3671], ["C", 0.6667, 0.1667, 0.3671], ["C", 0.8333, 0.5, 0.3671], ["C", 0.0, 0.8333, 0.3671], ["C", 0.0, 0.3333, 0.3671], ["H", 0.1667, 0.6667, 0.3436], ["H", 0.3333, 0.0, 0.3436], ["H", 0.1667, 0.1667, 0.3436], ["H", 0.3333, 0.5, 0.3436], ["H", 0.5, 0.8333, 0.3436], ["H", 0.5, 0.3333, 0.3436], ["H", 0.6667, 0.6667, 0.3436], ["H", 0.8333, 0.0, 0.3436], ["H", 0.6667, 0.1667, 0.3436], ["H", 0.8333, 0.5, 0.3436], ["H", 0.0, 0.8333, 0.3436], ["H", 0.0, 0.3333, 0.3436], ["Si", 0.0067, 0.5104, 0.0018], ["Si", 0.1668, 0.8387, 0.0005], ["Si", 0.0049, 0.0063, 0.0003], ["Si", 0.1639, 0.3379, 0.9953], ["Si", 0.3361, 0.6768, 0.9979], ["Si", 0.3326, 0.1757, 0.9986], ["Si", 0.5014, 0.5044, 0.008], ["Si", 0.668, 0.8392, 0.9993], ["Si", 0.5023, 0.0121, 0.9987], ["Si", 0.679, 0.3402, 0.0012], ["Si", 0.832, 0.6676, 0.9984], ["Si", 0.8343, 0.1641, 0.0021], ["C", 0.1728, 0.6748, 0.0145], ["C", 0.3332, 0.0075, 0.0129], ["C", 0.1693, 0.1759, 0.0132], ["C", 0.3335, 0.5055, 0.0119], ["C", 0.5016, 0.8412, 0.0124], ["C", 0.5053, 0.3375, 0.0134], ["C", 0.6687, 0.6717, 0.0136], ["C", 0.8353, 0.9994, 0.0151], ["C", 0.6693, 0.1704, 0.0147], ["C", 0.8381, 0.5077, 0.0144], ["C", 0.9984, 0.8344, 0.0132], ["C", 0.001, 0.3381, 0.0133], ["Si", 0.1683, 0.6686, 0.0556], ["Si", 0.3329, 0.0011, 0.0549], ["Si", 0.1668, 0.1684, 0.0547], ["Si", 0.3322, 0.5008, 0.0552], ["Si", 0.5001, 0.8352, 0.0546], ["Si", 0.5005, 0.3329, 0.056], ["Si", 0.668, 0.6685, 0.056], ["Si", 0.8336, 0.9998, 0.0558], ["Si", 0.667, 0.1669, 0.0557], ["Si", 0.8344, 0.5014, 0.0557], ["Si", 0.9996, 0.8332, 0.055], ["Si", 0.0005, 0.3337, 0.055], ["C", 0.1667, 0.5, 0.0691], ["C", 0.3333, 0.8333, 0.0691], ["C", 0.1667, 1.0, 0.0691], ["C", 0.3333, 0.3333, 0.0691], ["C", 0.5, 0.6667, 0.0691], ["C", 0.5, 0.1667, 0.0691], ["C", 0.6667, 0.5, 0.0691], ["C", 0.8333, 0.8333, 0.0691], ["C", 0.6667, 1.0, 0.0691], ["C", 0.8333, 0.3333, 0.0691], ["C", 0.0, 0.6667, 0.0691], ["C", 0.0, 0.1667, 0.0691], ["Si", 0.1667, 0.5, 0.1107], ["Si", 0.3333, 0.8333, 0.1107], ["Si", 0.1667, 1.0, 0.1107], ["Si", 0.3333, 0.3333, 0.1107], ["Si", 0.5, 0.6667, 0.1107], ["Si", 0.5, 0.1667, 0.1107], ["Si", 0.6667, 0.5, 0.1107], ["Si", 0.8333, 0.8333, 0.1107], ["Si", 0.6667, 1.0, 0.1107], ["Si", 0.8333, 0.3333, 0.1107], ["Si", 0.0, 0.6667, 0.1107], ["Si", 0.0, 0.1667, 0.1107], ["C", 0.1667, 0.6667, 0.1246], ["C", 0.3333, 0.0, 0.1246], ["C", 0.1667, 0.1667, 0.1246], ["C", 0.3333, 0.5, 0.1246], ["C", 0.5, 0.8333, 0.1246], ["C", 0.5, 0.3333, 0.1246], ["C", 0.6667, 0.6667, 0.1246], ["C", 0.8333, 0.0, 0.1246], ["C", 0.6667, 0.1667, 0.1246], ["C", 0.8333, 0.5, 0.1246], ["C", 0.0, 0.8333, 0.1246], ["C", 0.0, 0.3333, 0.1246], ["Si", 0.1667, 0.6667, 0.166], ["Si", 0.3333, 0.0, 0.166], ["Si", 0.1667, 0.1667, 0.166], ["Si", 0.3333, 0.5, 0.166], ["Si", 0.5, 0.8333, 0.166], ["Si", 0.5, 0.3333, 0.166], ["Si", 0.6667, 0.6667, 0.166], ["Si", 0.8333, 0.0, 0.166], ["Si", 0.6667, 0.1667, 0.166], ["Si", 0.8333, 0.5, 0.166], ["Si", 0.0, 0.8333, 0.166], ["Si", 0.0, 0.3333, 0.166], ["C", 1.0, 0.5, 0.1798], ["C", 0.1667, 0.8333, 0.1798], ["C", 0.0, 0.0, 0.1798], ["C", 0.1667, 0.3333, 0.1798], ["C", 0.3333, 0.6667, 0.1798], ["C", 0.3333, 0.1667, 0.1798], ["C", 0.5, 0.5, 0.1798], ["C", 0.6667, 0.8333, 0.1798], ["C", 0.5, 1.0, 0.1798], ["C", 0.6667, 0.3333, 0.1798], ["C", 0.8333, 0.6667, 0.1798], ["C", 0.8333, 0.1667, 0.1798], ["Si", 1.0, 0.5, 0.2214], ["Si", 0.1667, 0.8333, 0.2214], ["Si", 0.0, 0.0, 0.2214], ["Si", 0.1667, 0.3333, 0.2214], ["Si", 0.3333, 0.6667, 0.2214], ["Si", 0.3333, 0.1667, 0.2214], ["Si", 0.5, 0.5, 0.2214], ["Si", 0.6667, 0.8333, 0.2214], ["Si", 0.5, 1.0, 0.2214], ["Si", 0.6667, 0.3333, 0.2214], ["Si", 0.8333, 0.6667, 0.2214], ["Si", 0.8333, 0.1667, 0.2214], ["C", 0.1667, 0.6667, 0.2352], ["C", 0.3333, 0.0, 0.2352], ["C", 0.1667, 0.1667, 0.2352], ["C", 0.3333, 0.5, 0.2352], ["C", 0.5, 0.8333, 0.2352], ["C", 0.5, 0.3333, 0.2352], ["C", 0.6667, 0.6667, 0.2352], ["C", 0.8333, 0.0, 0.2352], ["C", 0.6667, 0.1667, 0.2352], ["C", 0.8333, 0.5, 0.2352], ["C", 0.0, 0.8333, 0.2352], ["C", 0.0, 0.3333, 0.2352], ["H", 0.1667, 0.6667, 0.2588], ["H", 0.3333, 0.0, 0.2588], ["H", 0.1667, 0.1667, 0.2588], ["H", 0.3333, 0.5, 0.2588], ["H", 0.5, 0.8333, 0.2588], ["H", 0.5, 0.3333, 0.2588], ["H", 0.6667, 0.6667, 0.2588], ["H", 0.8333, 0.0, 0.2588], ["H", 0.6667, 0.1667, 0.2588], ["H", 0.8333, 0.5, 0.2588], ["H", 0.0, 0.8333, 0.2588], ["H", 0.0, 0.3333, 0.2588], ["Ta", 0.0713, 0.1045, 0.8558], ["O", 0.3133, 0.5289, 0.8564], ["O", 0.1696, 0.2005, 0.8916], ["O", 0.8113, 0.6998, 0.7523], ["Ta", 0.8154, 0.4102, 0.7228], ["O", 0.1561, 0.5278, 0.9093], ["La", 0.524, 0.8874, 0.9256], ["N", 0.1446, 0.1861, 0.8178], ["O", 0.8301, 0.1411, 0.9668], ["Ta", 0.63, 0.3644, 0.8821], ["N", 0.8275, 0.0903, 0.9118], ["O", 0.3083, 0.1397, 0.6412], ["O", 0.2186, 0.7626, 0.7571], ["O", 0.4576, 0.0752, 0.7489], ["N", 0.8813, 0.842, 0.9129], ["O", 0.5471, 0.4883, 0.7833], ["Ta", 0.2016, 0.0784, 0.7924], ["La", 0.0413, 0.8294, 0.7298], ["O", 0.1963, 0.486, 0.7788], ["La", 0.3564, 0.429, 0.7493], ["N", 0.6718, 0.8366, 0.9619], ["O", 0.0522, 0.8935, 0.7845], ["O", 0.2351, 0.5192, 0.7184], ["O", 0.589, 0.4321, 0.9206], ["La", 0.4722, 0.9141, 0.7801], ["O", 0.6354, 0.6555, 0.6881], ["O", 0.8208, 0.2611, 0.704], ["O", 0.1139, 0.9519, 0.8583], ["Ta", 0.796, 0.1292, 0.8737], ["Ta", 0.5156, 0.2135, 0.9434], ["Ta", 0.2958, 0.9549, 0.6677], ["N", 0.75, 0.5677, 0.8758], ["N", 0.3492, 0.2013, 0.9608], ["O", 0.7535, 0.2979, 0.8938], ["N", 0.981, 0.3247, 0.8585], ["O", 0.0116, 0.5102, 0.6385], ["La", 0.9333, 0.3308, 0.9355], ["La", 0.1137, 0.1534, 0.6709], ["O", 0.8672, 0.1747, 0.6376], ["La", 0.3645, 0.9704, 0.8562], ["O", 0.3241, 0.676, 0.6364], ["La", 0.6815, 0.0928, 0.6672], ["Ta", 0.1459, 0.5689, 0.7489], ["O", 0.4953, 0.498, 0.6384], ["O", 0.8084, 0.6486, 0.9627], ["O", 0.6994, 0.1507, 0.796], ["Ta", 0.1413, 0.5142, 0.8669], ["O", 0.5024, 0.6872, 0.9019], ["La", 0.5976, 0.295, 0.7969], ["La", 0.9361, 0.3121, 0.8036], ["N", 0.0161, 0.0112, 0.963], ["Ta", 0.3949, 0.1635, 0.7214], ["N", 0.1924, 0.7704, 0.6889], ["La", 0.1661, 0.0068, 0.9231], ["La", 0.5613, 0.747, 0.8543], ["Ta", 0.8462, 0.9608, 0.9414], ["O", 0.5517, 0.7457, 0.7639], ["La", 0.387, 0.5887, 0.6711], ["O", 0.4385, 0.8397, 0.8277], ["O", 0.2765, 0.8403, 0.9099], ["O", 0.695, 0.3437, 0.9652], ["O", 0.1883, 0.352, 0.6402], ["N", 0.2195, 0.031, 0.6996], ["O", 0.6177, 0.351, 0.7305], ["O", 0.9748, 0.9751, 0.638], ["N", 0.666, 0.8486, 0.6424], ["N", 0.1635, 0.3542, 0.9586], ["Ta", 0.1725, 0.6908, 0.9384], ["O", 0.9103, 0.9251, 0.6946], ["O", 0.4874, 0.1216, 0.6877], ["O", 0.1595, 0.8335, 0.9639], ["O", 0.1261, 0.6667, 0.8508], ["O", 0.6735, 0.3094, 0.6392], ["N", 0.8625, 0.0175, 0.8533], ["O", 0.9745, 0.6329, 0.9171], ["O", 0.3568, 0.0565, 0.8079], ["Ta", 0.8077, 0.6431, 0.919], ["N", 0.8891, 0.5751, 0.6976], ["N", 0.9415, 0.4588, 0.7562], ["O", 0.5342, 0.2644, 0.8479], ["O", 0.7381, 0.7416, 0.8167], ["N", 0.3244, 0.6887, 0.96], ["N", 0.1482, 0.8373, 0.6379], ["O", 0.5894, 0.993, 0.8742], ["O", 0.0182, 0.5356, 0.966], ["La", 0.9221, 0.6841, 0.8356], ["O", 0.4613, 0.9806, 0.6389], ["Ta", 0.0242, 0.6599, 0.6621], ["Ta", 0.7884, 0.7998, 0.6644], ["Ta", 0.6757, 0.6852, 0.7784], ["N", 0.2767, 0.184, 0.7565], ["O", 0.45, 0.1562, 0.9037], ["O", 0.3863, 0.3379, 0.7035], ["La", 0.3358, 0.4453, 0.9237], ["La", 0.6106, 0.4287, 0.6723], ["N", 0.8412, 0.667, 0.6429], ["O", 0.8302, 0.4563, 0.8149], ["N", 0.5059, 0.0473, 0.9617]]}, "structure_after_r2scan": {"lattice_angstrom": [[9.228, 5.328, 0.0], [-9.228, 5.328, 0.0], [0.0, 0.0, 45.493]], "sites_fractional": [["Si", 0.0007, 0.498, 0.6004], ["Si", 0.1625, 0.8341, 0.6012], ["Si", 0.9941, 0.9949, 0.6013], ["Si", 0.1704, 0.3379, 0.6043], ["Si", 0.3306, 0.6682, 0.6009], ["Si", 0.3306, 0.1638, 0.6046], ["Si", 0.4979, 0.4993, 0.6025], ["Si", 0.6652, 0.8376, 0.6038], ["Si", 0.4915, 0.9942, 0.6027], ["Si", 0.667, 0.3267, 0.6037], ["Si", 0.8328, 0.665, 0.6031], ["Si", 0.8416, 0.1677, 0.6012], ["C", 0.1641, 0.6674, 0.5876], ["C", 0.3305, 0.0001, 0.5886], ["C", 0.1646, 0.1659, 0.5902], ["C", 0.3335, 0.5012, 0.5884], ["C", 0.4986, 0.8336, 0.5885], ["C", 0.4998, 0.3309, 0.5902], ["C", 0.6662, 0.6676, 0.5899], ["C", 0.8316, 0.9982, 0.5876], ["C", 0.6656, 0.161, 0.5897], ["C", 0.8313, 0.4969, 0.5892], ["C", 0.9963, 0.8306, 0.5877], ["C", 0.0046, 0.3354, 0.5879], ["Si", 0.1662, 0.6669, 0.5466], ["Si", 0.3328, 0.0002, 0.5472], ["Si", 0.1665, 0.1668, 0.5479], ["Si", 0.3331, 0.4998, 0.5472], ["Si", 0.5004, 0.8336, 0.5471], ["Si", 0.4996, 0.3324, 0.5479], ["Si", 0.6668, 0.6673, 0.5477], ["Si", 0.8326, 0.9992, 0.5468], ["Si", 0.6661, 0.1652, 0.5476], ["Si", 0.8324, 0.4995, 0.5473], ["Si", 0.999, 0.8326, 0.5467], ["Si", 0.0015, 0.3338, 0.5468], ["C", 0.1667, 0.5, 0.5333], ["C", 0.3333, 0.8333, 0.5333], ["C", 0.1667, 1.0, 0.5333], ["C", 0.3333, 0.3333, 0.5333], ["C", 0.5, 0.6667, 0.5333], ["C", 0.5, 0.1667, 0.5333], ["C", 0.6667, 0.5, 0.5333], ["C", 0.8333, 0.8333, 0.5333], ["C", 0.6667, 1.0, 0.5333], ["C", 0.8333, 0.3333, 0.5333], ["C", 0.0, 0.6667, 0.5333], ["C", 0.0, 0.1667, 0.5333], ["Si", 0.1667, 0.5, 0.4917], ["Si", 0.3333, 0.8333, 0.4917], ["Si", 0.1667, 1.0, 0.4917], ["Si", 0.3333, 0.3333, 0.4917], ["Si", 0.5, 0.6667, 0.4917], ["Si", 0.5, 0.1667, 0.4917], ["Si", 0.6667, 0.5, 0.4917], ["Si", 0.8333, 0.8333, 0.4917], ["Si", 0.6667, 1.0, 0.4917], ["Si", 0.8333, 0.3333, 0.4917], ["Si", 0.0, 0.6667, 0.4917], ["Si", 0.0, 0.1667, 0.4917], ["C", 0.1667, 0.6667, 0.4778], ["C", 0.3333, 0.0, 0.4778], ["C", 0.1667, 0.1667, 0.4778], ["C", 0.3333, 0.5, 0.4778], ["C", 0.5, 0.8333, 0.4778], ["C", 0.5, 0.3333, 0.4778], ["C", 0.6667, 0.6667, 0.4778], ["C", 0.8333, 0.0, 0.4778], ["C", 0.6667, 0.1667, 0.4778], ["C", 0.8333, 0.5, 0.4778], ["C", 0.0, 0.8333, 0.4778], ["C", 0.0, 0.3333, 0.4778], ["Si", 0.1667, 0.6667, 0.4363], ["Si", 0.3333, 0.0, 0.4363], ["Si", 0.1667, 0.1667, 0.4363], ["Si", 0.3333, 0.5, 0.4363], ["Si", 0.5, 0.8333, 0.4363], ["Si", 0.5, 0.3333, 0.4363], ["Si", 0.6667, 0.6667, 0.4363], ["Si", 0.8333, 0.0, 0.4363], ["Si", 0.6667, 0.1667, 0.4363], ["Si", 0.8333, 0.5, 0.4363], ["Si", 0.0, 0.8333, 0.4363], ["Si", 0.0, 0.3333, 0.4363], ["C", 1.0, 0.5, 0.4226], ["C", 0.1667, 0.8333, 0.4226], ["C", 0.0, 0.0, 0.4226], ["C", 0.1667, 0.3333, 0.4226], ["C", 0.3333, 0.6667, 0.4226], ["C", 0.3333, 0.1667, 0.4226], ["C", 0.5, 0.5, 0.4226], ["C", 0.6667, 0.8333, 0.4226], ["C", 0.5, 1.0, 0.4226], ["C", 0.6667, 0.3333, 0.4226], ["C", 0.8333, 0.6667, 0.4226], ["C", 0.8333, 0.1667, 0.4226], ["Si", 1.0, 0.5, 0.381], ["Si", 0.1667, 0.8333, 0.381], ["Si", 0.0, 0.0, 0.381], ["Si", 0.1667, 0.3333, 0.381], ["Si", 0.3333, 0.6667, 0.381], ["Si", 0.3333, 0.1667, 0.381], ["Si", 0.5, 0.5, 0.381], ["Si", 0.6667, 0.8333, 0.381], ["Si", 0.5, 1.0, 0.381], ["Si", 0.6667, 0.3333, 0.381], ["Si", 0.8333, 0.6667, 0.381], ["Si", 0.8333, 0.1667, 0.381], ["C", 0.1667, 0.6667, 0.3671], ["C", 0.3333, 0.0, 0.3671], ["C", 0.1667, 0.1667, 0.3671], ["C", 0.3333, 0.5, 0.3671], ["C", 0.5, 0.8333, 0.3671], ["C", 0.5, 0.3333, 0.3671], ["C", 0.6667, 0.6667, 0.3671], ["C", 0.8333, 0.0, 0.3671], ["C", 0.6667, 0.1667, 0.3671], ["C", 0.8333, 0.5, 0.3671], ["C", 0.0, 0.8333, 0.3671], ["C", 0.0, 0.3333, 0.3671], ["H", 0.1667, 0.6667, 0.3436], ["H", 0.3333, 0.0, 0.3436], ["H", 0.1667, 0.1667, 0.3436], ["H", 0.3333, 0.5, 0.3436], ["H", 0.5, 0.8333, 0.3436], ["H", 0.5, 0.3333, 0.3436], ["H", 0.6667, 0.6667, 0.3436], ["H", 0.8333, 0.0, 0.3436], ["H", 0.6667, 0.1667, 0.3436], ["H", 0.8333, 0.5, 0.3436], ["H", 0.0, 0.8333, 0.3436], ["H", 0.0, 0.3333, 0.3436], ["Si", 0.005, 0.5053, 0.0013], ["Si", 0.1651, 0.8339, 0.9998], ["Si", 0.0047, 0.0029, 0.9998], ["Si", 0.1631, 0.3337, 0.9956], ["Si", 0.3355, 0.6732, 0.9975], ["Si", 0.3309, 0.1703, 0.9985], ["Si", 0.5013, 0.5012, 0.0076], ["Si", 0.667, 0.8352, 0.9992], ["Si", 0.5014, 0.0068, 0.9989], ["Si", 0.6781, 0.3359, 0.0016], ["Si", 0.8305, 0.6629, 0.9983], ["Si", 0.8328, 0.1606, 0.0018], ["C", 0.171, 0.6708, 0.0141], ["C", 0.3316, 0.0027, 0.0128], ["C", 0.1686, 0.172, 0.0132], ["C", 0.3331, 0.5023, 0.0116], ["C", 0.5008, 0.8372, 0.0125], ["C", 0.5041, 0.334, 0.0133], ["C", 0.6681, 0.6683, 0.0138], ["C", 0.8352, 0.9967, 0.0149], ["C", 0.6684, 0.1667, 0.0149], ["C", 0.8375, 0.504, 0.0143], ["C", 0.9979, 0.8311, 0.0129], ["C", 0.9999, 0.3345, 0.0133], ["Si", 0.168, 0.6681, 0.0552], ["Si", 0.3323, 0.0001, 0.0547], ["Si", 0.1665, 0.1675, 0.0546], ["Si", 0.3324, 0.5003, 0.0552], ["Si", 0.4998, 0.8345, 0.0545], ["Si", 0.5004, 0.3326, 0.0559], ["Si", 0.6678, 0.6678, 0.0559], ["Si", 0.8336, 0.9993, 0.0556], ["Si", 0.6671, 0.1662, 0.0556], ["Si", 0.8346, 0.5009, 0.0555], ["Si", 0.9994, 0.8324, 0.0547], ["Si", 0.0, 0.3329, 0.0548], ["C", 0.1667, 0.5, 0.0691], ["C", 0.3333, 0.8333, 0.0691], ["C", 0.1667, 1.0, 0.0691], ["C", 0.3333, 0.3333, 0.0691], ["C", 0.5, 0.6667, 0.0691], ["C", 0.5, 0.1667, 0.0691], ["C", 0.6667, 0.5, 0.0691], ["C", 0.8333, 0.8333, 0.0691], ["C", 0.6667, 1.0, 0.0691], ["C", 0.8333, 0.3333, 0.0691], ["C", 0.0, 0.6667, 0.0691], ["C", 0.0, 0.1667, 0.0691], ["Si", 0.1667, 0.5, 0.1107], ["Si", 0.3333, 0.8333, 0.1107], ["Si", 0.1667, 1.0, 0.1107], ["Si", 0.3333, 0.3333, 0.1107], ["Si", 0.5, 0.6667, 0.1107], ["Si", 0.5, 0.1667, 0.1107], ["Si", 0.6667, 0.5, 0.1107], ["Si", 0.8333, 0.8333, 0.1107], ["Si", 0.6667, 1.0, 0.1107], ["Si", 0.8333, 0.3333, 0.1107], ["Si", 0.0, 0.6667, 0.1107], ["Si", 0.0, 0.1667, 0.1107], ["C", 0.1667, 0.6667, 0.1246], ["C", 0.3333, 0.0, 0.1246], ["C", 0.1667, 0.1667, 0.1246], ["C", 0.3333, 0.5, 0.1246], ["C", 0.5, 0.8333, 0.1246], ["C", 0.5, 0.3333, 0.1246], ["C", 0.6667, 0.6667, 0.1246], ["C", 0.8333, 0.0, 0.1246], ["C", 0.6667, 0.1667, 0.1246], ["C", 0.8333, 0.5, 0.1246], ["C", 0.0, 0.8333, 0.1246], ["C", 0.0, 0.3333, 0.1246], ["Si", 0.1667, 0.6667, 0.166], ["Si", 0.3333, 0.0, 0.166], ["Si", 0.1667, 0.1667, 0.166], ["Si", 0.3333, 0.5, 0.166], ["Si", 0.5, 0.8333, 0.166], ["Si", 0.5, 0.3333, 0.166], ["Si", 0.6667, 0.6667, 0.166], ["Si", 0.8333, 0.0, 0.166], ["Si", 0.6667, 0.1667, 0.166], ["Si", 0.8333, 0.5, 0.166], ["Si", 0.0, 0.8333, 0.166], ["Si", 0.0, 0.3333, 0.166], ["C", 1.0, 0.5, 0.1798], ["C", 0.1667, 0.8333, 0.1798], ["C", 0.0, 0.0, 0.1798], ["C", 0.1667, 0.3333, 0.1798], ["C", 0.3333, 0.6667, 0.1798], ["C", 0.3333, 0.1667, 0.1798], ["C", 0.5, 0.5, 0.1798], ["C", 0.6667, 0.8333, 0.1798], ["C", 0.5, 1.0, 0.1798], ["C", 0.6667, 0.3333, 0.1798], ["C", 0.8333, 0.6667, 0.1798], ["C", 0.8333, 0.1667, 0.1798], ["Si", 1.0, 0.5, 0.2214], ["Si", 0.1667, 0.8333, 0.2214], ["Si", 0.0, 0.0, 0.2214], ["Si", 0.1667, 0.3333, 0.2214], ["Si", 0.3333, 0.6667, 0.2214], ["Si", 0.3333, 0.1667, 0.2214], ["Si", 0.5, 0.5, 0.2214], ["Si", 0.6667, 0.8333, 0.2214], ["Si", 0.5, 1.0, 0.2214], ["Si", 0.6667, 0.3333, 0.2214], ["Si", 0.8333, 0.6667, 0.2214], ["Si", 0.8333, 0.1667, 0.2214], ["C", 0.1667, 0.6667, 0.2352], ["C", 0.3333, 0.0, 0.2352], ["C", 0.1667, 0.1667, 0.2352], ["C", 0.3333, 0.5, 0.2352], ["C", 0.5, 0.8333, 0.2352], ["C", 0.5, 0.3333, 0.2352], ["C", 0.6667, 0.6667, 0.2352], ["C", 0.8333, 0.0, 0.2352], ["C", 0.6667, 0.1667, 0.2352], ["C", 0.8333, 0.5, 0.2352], ["C", 0.0, 0.8333, 0.2352], ["C", 0.0, 0.3333, 0.2352], ["H", 0.1667, 0.6667, 0.2588], ["H", 0.3333, 0.0, 0.2588], ["H", 0.1667, 0.1667, 0.2588], ["H", 0.3333, 0.5, 0.2588], ["H", 0.5, 0.8333, 0.2588], ["H", 0.5, 0.3333, 0.2588], ["H", 0.6667, 0.6667, 0.2588], ["H", 0.8333, 0.0, 0.2588], ["H", 0.6667, 0.1667, 0.2588], ["H", 0.8333, 0.5, 0.2588], ["H", 0.0, 0.8333, 0.2588], ["H", 0.0, 0.3333, 0.2588], ["Ta", 0.0819, 0.1204, 0.8534], ["O", 0.3182, 0.5183, 0.8548], ["O", 0.1851, 0.2012, 0.8913], ["O", 0.8071, 0.7192, 0.7499], ["Ta", 0.8375, 0.4089, 0.7193], ["O", 0.1556, 0.5162, 0.9086], ["La", 0.5238, 0.8798, 0.9249], ["N", 0.1543, 0.1796, 0.8134], ["O", 0.8278, 0.1353, 0.9666], ["Ta", 0.6359, 0.3521, 0.8817], ["N", 0.8256, 0.0735, 0.9114], ["O", 0.3219, 0.1521, 0.6409], ["O", 0.2582, 0.7892, 0.7551], ["O", 0.4944, 0.1171, 0.7555], ["N", 0.8862, 0.8322, 0.9127], ["O", 0.527, 0.4629, 0.7726], ["Ta", 0.1916, 0.0409, 0.7941], ["La", 0.0418, 0.8297, 0.7305], ["O", 0.1993, 0.501, 0.778], ["La", 0.294, 0.3637, 0.7545], ["N", 0.6694, 0.8299, 0.9618], ["O", 0.0387, 0.8525, 0.7908], ["O", 0.2526, 0.5091, 0.7193], ["O", 0.5933, 0.415, 0.9205], ["La", 0.4898, 0.9257, 0.7816], ["O", 0.6401, 0.6632, 0.687], ["O", 0.8676, 0.2718, 0.7017], ["O", 0.1338, 0.966, 0.8568], ["Ta", 0.8028, 0.1079, 0.8722], ["Ta", 0.5158, 0.2037, 0.9441], ["Ta", 0.3008, 0.9246, 0.6704], ["N", 0.7461, 0.5576, 0.8759], ["N", 0.3484, 0.1932, 0.9604], ["O", 0.7711, 0.2901, 0.8866], ["N", 0.0056, 0.2866, 0.858], ["O", 0.0069, 0.502, 0.6372], ["La", 0.9375, 0.3181, 0.9348], ["La", 0.134, 0.1482, 0.6693], ["O", 0.87, 0.1769, 0.6363], ["La", 0.3759, 0.9753, 0.8571], ["O", 0.3222, 0.6769, 0.6363], ["La", 0.6947, 0.1009, 0.6667], ["Ta", 0.176, 0.5942, 0.7455], ["O", 0.4924, 0.4983, 0.6386], ["O", 0.8037, 0.6401, 0.9628], ["O", 0.7207, 0.1769, 0.8001], ["Ta", 0.1419, 0.4864, 0.8665], ["O", 0.5027, 0.6751, 0.9021], ["La", 0.5869, 0.2923, 0.7976], ["La", 0.9483, 0.368, 0.8037], ["N", 0.0171, 0.008, 0.9624], ["Ta", 0.4033, 0.1489, 0.7222], ["N", 0.1936, 0.7372, 0.69], ["La", 0.1626, 0.0009, 0.9214], ["La", 0.5571, 0.7328, 0.8535], ["Ta", 0.8451, 0.9471, 0.9412], ["O", 0.5492, 0.7511, 0.7633], ["La", 0.3893, 0.593, 0.6715], ["O", 0.4348, 0.8327, 0.8278], ["O", 0.271, 0.8259, 0.9084], ["O", 0.6927, 0.3352, 0.9655], ["O", 0.1878, 0.3496, 0.6403], ["N", 0.2268, 0.0123, 0.6984], ["O", 0.6347, 0.3304, 0.7206], ["O", 0.975, 0.9739, 0.6373], ["N", 0.6713, 0.8542, 0.6421], ["N", 0.162, 0.3477, 0.9587], ["Ta", 0.171, 0.6813, 0.938], ["O", 0.9211, 0.9249, 0.6941], ["O", 0.484, 0.0636, 0.6945], ["O", 0.1565, 0.8245, 0.963], ["O", 0.0845, 0.5951, 0.8444], ["O", 0.6728, 0.3128, 0.6397], ["N", 0.8727, 0.9937, 0.8532], ["O", 0.9696, 0.6155, 0.9167], ["O", 0.3613, 0.0443, 0.8084], ["Ta", 0.8063, 0.6316, 0.9187], ["N", 0.8856, 0.5691, 0.6946], ["N", 0.9713, 0.499, 0.7517], ["O", 0.5236, 0.2598, 0.8488], ["O", 0.7061, 0.7044, 0.8139], ["N", 0.3248, 0.6833, 0.9594], ["N", 0.1534, 0.834, 0.6394], ["O", 0.5959, 0.9745, 0.873], ["O", 0.0164, 0.5248, 0.9653], ["La", 0.9189, 0.6977, 0.8354], ["O", 0.4695, 0.9842, 0.6393], ["Ta", 0.0233, 0.6495, 0.661], ["Ta", 0.7971, 0.8064, 0.6633], ["Ta", 0.655, 0.6657, 0.7742], ["N", 0.2414, 0.1126, 0.7548], ["O", 0.4671, 0.1423, 0.9039], ["O", 0.3848, 0.313, 0.709], ["La", 0.3407, 0.4371, 0.925], ["La", 0.6181, 0.4399, 0.673], ["N", 0.844, 0.6683, 0.6422], ["O", 0.8171, 0.4798, 0.8104], ["N", 0.5056, 0.0374, 0.9618]]}, "definitions": "The barrier for holes is the channel's valence edge less the insulator's, and that for electrons is the insulator's conduction edge less the channel's. By our own rule, the glass's valence edge passes over one filled level for every 20 anions, which in oxides usually puts it 0.2 to 0.7 eV under the highest, and with nitrogen can put it further. Its conduction edge passes over up to as many empty levels that are spread over fewer than ten atoms.", "run_times": ["r²SCAN and HSE06 on the channel's crystal (8 atoms): 8 s on 16 vCPUs (Intel Xeon).", "melt, quench and vibrations of the glass with PET-MAD, 6 runs (93 atoms): 2,244 to 2,349 s each on 4 vCPUs (AMD EPYC).", "r²SCAN relaxation of the glass in the DFT code, 6 runs (93 atoms): 164 to 508 s each on 16 vCPUs (AMD EPYC, Intel Xeon).", "levels of the glass in the DFT code, once with HSE06 and twice with dielectric-dependent PBE0, 6 runs (93 atoms): 208 to 1,402 s each on 16 vCPUs (AMD EPYC, Intel Xeon).", "melt and quench of the insulator on the channel with PET-MAD, 10 runs (266 atoms): 954 to 1,816 s each on 16 vCPUs (AMD EPYC).", "r²SCAN relaxation of the stack in the DFT code, 10 runs (362 atoms): 222 to 765 s each on 16 vCPUs (Intel Xeon)."]}